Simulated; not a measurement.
{"formula": "C12H18Cl4N2OZn", "space_group": "P-1", "property": "effective masses", "method": {"name": "r²SCAN+rVV10 without spin–orbit coupling or phonons, as the bare bands' conductivity masses, averaged over each edge's carriers at 300 K", "program": "The DFT code and BoltzTraP2 26.3.1"}, "notes": ["A carrier's mass is the harmonic mean over directions.", "The distance to the next band is the least at one k-point, among the states within 0.1 eV of the edge.", "A density-of-states mass gives the effective density of states at 300 K, and can lie under the conductivity mass where a band isn't parabolic.", "Values are capped at 50 mₑ. A heavier mass is only rough, and the interpolation's noise can make it far too light.", "Coordinates of k are in the reciprocal axes of the conventional cell.", "The remaining notes are on the crystal's structure and ground state.", "In a crystal of molecules, the gap in r²SCAN+rVV10 was typically 35 to 45% narrower than by G₀W₀ in our tests."], "values": {"electron_mass_mₑ": 10, "electron_masses_by_direction_mₑ": {"at 7° from b": 5.4, "at 18° from the normal to the bc plane": 11, "at 4° from the normal to the ab plane": 44}, "electron_density_of_states_mass_mₑ": 7.4, "effective_density_of_conduction_states_at_300_K_per_cm3": 5e+20, "conduction_bottom_at": "zone-boundary point k = (0, 0.5, −0.5)", "distance_to_the_next_conduction_band_eV": 0.0, "hole_mass_mₑ": 5.3, "hole_masses_by_direction_mₑ": {"at 3° from a": 1.9, "at 11° from the normal to the ac plane": 25, "at 2° from the normal to the ab plane": "over 50"}, "hole_density_of_states_mass_mₑ": 6.0, "effective_density_of_valence_states_at_300_K_per_cm3": 3.7e+20, "valence_top_at": "zone-boundary point k = (0, 0, 0.5)", "distance_to_the_next_valence_band_eV": 0.04}, "structure": {"cell": {"a": 7.467, "b": 9.683, "c": 12.9, "alpha": 94.44, "beta": 106.76, "gamma": 110.72}, "sites": [["N", "2i", 0.1242, 0.4747, 0.1768], ["N", "2i", 0.162, 0.0783, 0.8218], ["H", "2i", 0.0285, 0.5681, 0.8727], ["H", "2i", 0.0087, 0.0088, 0.796], ["H", "2i", 0.1042, 0.4126, 0.3724], ["H", "2i", 0.143, 0.9631, 0.6244], ["H", "2i", 0.2013, 0.5248, 0.1255], ["H", "2i", 0.1612, 0.385, 0.197], ["H", "2i", 0.2, 0.1484, 0.8962], ["H", "2i", 0.1931, 0.5992, 0.5422], ["H", "2i", 0.2364, 0.1057, 0.482], ["H", "2i", 0.2345, 0.0045, 0.8349], ["H", "2i", 0.2449, 0.7726, 0.1967], ["H", "2i", 0.2592, 0.7291, 0.0194], ["H", "2i", 0.2911, 0.3782, 0.8381], ["H", "2i", 0.3074, 0.8697, 0.5387], ["H", "2i", 0.3299, 0.9572, 0.3644], ["H", "2i", 0.3622, 0.6243, 0.992], ["H", "2i", 0.3577, 0.3824, 0.5186], ["H", "2i", 0.3804, 0.5194, 0.6963], ["Zn", "2i", 0.3936, 0.1616, 0.1529], ["C", "2i", 0.1542, 0.5319, 0.3719], ["C", "2i", 0.1709, 0.5832, 0.2763], ["C", "2i", 0.1954, 0.0848, 0.6388], ["C", "2i", 0.2138, 0.1635, 0.7382], ["C", "2i", 0.2033, 0.6366, 0.4663], ["C", "2i", 0.2326, 0.7347, 0.2722], ["C", "2i", 0.2472, 0.1649, 0.5597], ["C", "2i", 0.2666, 0.7894, 0.464], ["C", "2i", 0.2784, 0.319, 0.7599], ["C", "2i", 0.2802, 0.8382, 0.367], ["C", "2i", 0.3145, 0.321, 0.5802], ["C", "2i", 0.3287, 0.3977, 0.6798], ["O", "2i", 0.2408, 0.6233, 0.007], ["Cl", "2i", 0.205, 0.9316, 0.044], ["Cl", "2i", 0.2617, 0.205, 0.2846], ["Cl", "2i", 0.2763, 0.794, 0.7737], ["Cl", "2i", 0.3587, 0.3334, 0.0448]], "relaxed_in": "r²SCAN+rVV10", "starting_structure": "a measured one from the Crystallography Open Database"}, "ground_state": {"method": "r²SCAN+rVV10", "program": "dft", "energy_above_hull_meV_per_atom": 114, "magnetic_order": "none"}, "notes_on_the_results": {"notes": ["Holes, whose edge lies at the zone-boundary point k = (0, 0, 0.5): 1.93 mₑ at 3° from a, 24.6 at 11° from the normal to the ac plane and 340 at 2° from the normal to the ab plane, with a harmonic mean of 5.33. Their density-of-states mass, with all bands and valleys, is 5.97 mₑ. At the edge's own wavevector, the next band lies 0.12 eV lower. Among the states within 0.1 eV of the edge, that vertical distance falls to about 0.04 eV."], "on_the_method": {"known_error": "We have no test on crystals of molecules or on bands as narrow as its electrons' and holes', whose masses depend strongly on the functional, and whose real carriers often hop as small polarons."}}, "run_times": {"this_property": ["r²SCAN+rVV10 single point with band energies, 5 runs (76 atoms, 12 k-points): from 7 s (bands at 1 k-point) to 2.0 min (bands at 320 k-points) on 16 vCPUs, summing to 5.3 min.", "BoltzTraP2, band interpolation and Boltzmann transport (76 atoms, 11 bands, 253 irreducible k-points): 3 s on 4 vCPUs (Intel Xeon).", "Together these used 86 vCPU-minutes."]}}